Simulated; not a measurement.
{"formula": "Ni2Pt7", "space_group": "P-31m", "property": "plasma frequency and Fermi velocity", "method": {"name": "r²SCAN", "program": "The DFT code and BoltzTraP2 26.3.1", "known_error": "In our tests on 28 metals, its plasma frequencies missed the measured ones by 13% in the median and were mostly too high, most of all in the magnets Fe and FeSn, at 1.7 and 2.6 times the measured."}, "notes": ["BoltzTraP2 interpolated the bands from 4505 irreducible k-points. The sums over the Fermi surface are at 300 K, without spin–orbit coupling. The plasma frequency is Drude's, unscreened. All electrons are taken to have one mean free path λ, which isn't calculated. Correlations that make electrons heavier are left out.", "These are the figures of the magnetic order that is given, and can change much with that order.", "The remaining notes are on the crystal's structure and ground state.", "r²SCAN can give a metal moments that are too large, or that the real one lacks, and can choose the wrong order."], "structure": {"cell": {"a": 4.765, "c": 6.664}, "sites": [["Ni", "2c", "1/3", "2/3", 0], ["Pt", "1a", 0, 0, 0], ["Pt", "6k", 0.3385, 0, 0.3215]], "relaxed_in": "r²SCAN", "starting_structure": "a calculated one from the Alexandria database"}, "values": {"plasma_frequency_eV": 5.41, "rms_fermi_velocity_1e5_m_per_s": 5.01, "resistivity_times_mean_free_path_1e-16_ohm_m2": 9.36, "lowest_plasma_frequency_eV": 3.85, "highest_plasma_frequency_eV": 6.04, "resistivity_times_mean_free_path_along_best_axis_1e-16_ohm_m2": 7.74, "resistivity_times_mean_free_path_along_worst_axis_1e-16_ohm_m2": 16.1}, "ground_state": {"method": "r²SCAN", "program": "dft", "energy_above_hull_meV_per_atom": 0, "magnetic_order": "antiferromagnetic"}, "notes_on_the_results": {"notes": ["The plasma frequency is 6.04 eV in the ab plane and 3.85 along c, with a root mean square of 5.41.", "The resistivity times λ is 7.74 × 10⁻¹⁶ Ω m² in the ab plane and 16.1 along c, with a harmonic mean of 9.36."]}, "run_times": {"this_property": ["r²SCAN single point with band energies, 38 runs (18 atoms, 324 k-points, spin-polarised): from 34 s (bands at 44 k-points) to 79 s (bands at 282 k-points) on 16 vCPUs (AMD EPYC), summing to 39 min.", "BoltzTraP2, band interpolation and Boltzmann transport, 5 runs (18 atoms, 30 bands): from 7 s (44 irreducible k-points) to 28 s (1,524 irreducible k-points) on 4 vCPUs (AMD EPYC), summing to 67 s.", "BoltzTraP2, band interpolation and Boltzmann transport (18 atoms, 30 bands, 4,505 irreducible k-points): 1.8 min on 32 vCPUs (Intel Xeon).", "Together these used 11 vCPU-hours."]}}